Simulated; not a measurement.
{"formula": "Mg7Sn", "space_group": "P-6m2", "property": "optical response and colour of a metal", "method": {"name": "r²SCAN", "program": "dft", "known_error": "In our tests on 21 metals, its reflectance near 633 nm missed the measured one by 4 percentage points in the median, but by 19 to 28 in copper, TiN and AuAl₂, and in an earlier test by 38 in VN."}, "notes": ["The spectrum is that of independent particles, without local fields or spin–orbit coupling. The free electrons' damping isn't calculated, but taken as 0.1 eV. The transitions between bands are smeared by 0.1 eV, and their lifetimes, which would smooth peaks and dips, are left out.", "A reflectance is a flat surface's at normal incidence, and the colour is that of its mirror reflection in daylight. They and ε are means over polarisations. The film is free-standing and has that mean ε, and the sunlight is AM1.5G. The sphere is far smaller than the wavelength, and a value for a range is a mean over photon energy.", "The lowest plasmon is taken as the first energy at which ε₁ rises through zero with an ε₂ under 2, or under 5 if that zero is sharp. The strongest peak of energy loss can lie far higher. Over 8 eV ε₁ often grazes zero, so the plasmon can be many eV wide, and another zero could have counted. Its energy hasn't been tested against measurement."], "caution": "The crystal's structure or ground state is in some doubt; see the notes after the results.", "values": {"unscreened_plasma_energy_of_free_electrons_eV": 5.8, "least_unscreened_plasma_energy_over_polarisations_eV": 5.66, "polarisation_of_plasmon_and_onset": "none, as they are those of the mean ε", "lowest_plasmon_eV": 11.62, "interband_onset_eV": null, "reflectance_percent": {"450 nm": 86, "550 nm": 86, "633 nm": 86, "650 nm": 86}, "permittivity_at_633_nm": {"ε1": -34, "ε2": 18}, "interband_ε2": {"0.5 eV": 134, "0.75 eV": 104, "1 eV": 77, "1.25 eV": 53, "1.5 eV": 40, "2 eV": 16, "3 eV": 4.8, "5 eV": 0.87}, "plasmonic_quality_−ε1/ε2_at_633_nm": 1.9, "colour_CIELAB": {"L*": 94, "a*": 0, "b*": 0, "C*": 0}, "sunlight_absorbed_by_an_opaque_piece_percent": 15, "daylight_through_a_10_nm_film_percent": 18, "width_of_hyperbolic_range_eV": 0.0, "absorption_of_a_small_sphere_in_water_um2_per_um3": {"400 to 700 nm": 6.0, "700 to 1350 nm": 1.6}, "mean_interband_ε2_from_800_to_2500_nm": 75}, "structure": {"cell": {"a": 6.337, "c": 5.186}, "sites": [["Mg", "1a", 0, 0, 0], ["Mg", "3j", 0.5015, 0.4985, 0], ["Mg", "3k", 0.8341, 0.1659, 0.5], ["Sn", "1d", "1/3", "2/3", 0.5]], "relaxed_in": "r²SCAN", "starting_structure": "a calculated one from the Materials Project"}, "ground_state": {"method": "r²SCAN", "program": "dft", "energy_above_hull_meV_per_atom": 54, "magnetic_order": "none"}, "notes_on_the_results": {"notes": ["The free electrons' plasma energy is 5.80 eV (5.7 across c and 6.1 along c). With the transitions between bands, the lowest plasmon lies at 11.62 eV, where the mean ε₁ rises through zero and ε₂, with the free electrons' part, is 0.09.", "The mean ε₂ of the transitions between bands is already over 1 at 0.3 eV, the lowest energy that is looked at, so no onset is given. A clear window, in which it stays under 1 just above the plasmon, is looked for only where the plasmon lies under 5 eV.", "At 633 nm, depending on the polarisation, it reflects 85% across c and 88% along c, a contrast of 3 points.", "The absorption of a small sphere of it in water has no strong, clear peak between 0.5 and 5 eV, but rises to 197 μm² per μm³ by 5 eV. The sphere's plasmon needs ε₁ near −3.5 and a small ε₂.", "The remaining notes are on the crystal's structure and ground state.", "Another structure of this formula, one from Alexandria in space group I4/mmm, lies 12 meV per atom below the crystal."]}, "run_times": {"this_property": ["r²SCAN single point with independent-particle optics (8 atoms, 441 k-points, 99 bands, k·p interpolation between the k-points): 87 s on 4 vCPUs (Intel Xeon)."]}}